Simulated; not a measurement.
{"formula": "Mg4HfIn7", "space_group": "P-3m1", "property": "orbital make-up of the electronic states", "method": {"name": "r²SCAN, with Löwdin's projections of the states", "program": "our DFT code", "known_error": "In our tests on 61 crystals, our DFT code and VASP agreed within 0.05 eV on a centre and 1 point on a share nine times in ten, but another choice of orbitals often changes a share by 10 to 60% of itself, and typically moves a centre by 0.1 eV, or by 0.3 for an early metal's d and 0.7 for a metal's p."}, "notes": ["Our DFT code projects the states on free atoms' orbitals, made orthogonal by Löwdin's method, and our own script averages over energy, so counts and shares are approximate.", "A shell's centre is the mean energy of the middle 80% of its filled states, over all its element's atoms, and its marks are the means around their 10% and 90% points. Its count includes its share of the bonds, so a formally empty shell has one too.", "Energies are from the Fermi level, and states are counted down to −17 eV. A shell may have gaps between its marks, so its centre is a mean and needn't be a level. Weight in a distant band can pull a mark far out, and the centre too.", "Densities of states are of both spins, and are converged to about 5%, except beside narrow peaks and in dips. Those at the Fermi level are averaged over about 0.1 eV, so beside a steep edge they take in its tail.", "The rest of the states lies in shells that aren't named, such as most elements' outer s, or in no orbital, as between the atoms. Most metals' empty p shells aren't projected on, so their neighbours' counts and shares take in part of that weight.", "These states are calculated without spin–orbit coupling, which would split Hf 5d and In 5p."], "values": {"filled_shells": {"Hf 5d": {"electrons_per_atom": 3.1, "centre_eV": -1.54, "lower_mark_eV": -4.7, "upper_mark_eV": -0.3}, "In 5s": {"electrons_per_atom": 1.3, "centre_eV": -5.1, "lower_mark_eV": -8.6, "upper_mark_eV": -1.3}, "In 5p": {"electrons_per_atom": 2.3, "centre_eV": -3.23, "lower_mark_eV": -7.3, "upper_mark_eV": -0.7}}, "states_at_the_fermi_level_per_eV_per_atom": 0.46, "mean_states_per_eV_per_atom_in_ranges_from_the_fermi_level": {"−1.5 to 0 eV": 0.46, "−0.3 to 0 eV": 0.39, "0 to 0.3 eV": 0.4, "0 to 1.5 eV": 0.45}, "shares_at_the_fermi_level_percent": {"In 5p": 46, "Hf 5d": 25, "In 5s": 13, "the rest": 17}, "states_at_the_fermi_level_per_eV_per_atom_of_its_element": {"Hf 5d": 1.36, "In 5s": 0.1, "In 5p": 0.36}}, "structure": {"cell": {"a": 3.326, "c": 29.22}, "sites": [["Mg", "2d", "1/3", "2/3", 0.1651], ["Mg", "2d", "1/3", "2/3", 0.4181], ["Hf", "1a", 0, 0, 0], ["In", "1b", 0, 0, 0.5], ["In", "2c", 0, 0, 0.2487], ["In", "2d", "1/3", "2/3", 0.6655], ["In", "2d", "1/3", "2/3", 0.9164]], "relaxed_in": "r²SCAN", "starting_structure": "a calculated one from the Alexandria database"}, "ground_state": {"method": "r²SCAN", "program": "our DFT code", "energy_above_hull_meV_per_atom": 78, "magnetic_order": "none"}, "notes_on_the_results": {"notes": ["Within 1.5 eV of the Fermi level the density of states, per eV and atom and averaged over about 0.1 eV, is highest (0.56) at +1.20 eV. Within 1.5 eV of the Fermi level it is lowest (0.33) at +0.30 eV."]}, "run_times": {"this_property": ["Our DFT code, r²SCAN single point with density of states (12 atoms, 432 k-points, 1,587-point k-mesh for the density of states): 31 s on 16 vCPUs (AMD EPYC)."]}}